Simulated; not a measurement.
{"formula": "Lu0.5Sc0.5Ag4", "space_group": "I4/m", "property": "random alloy", "of": {"alloy": "Lu1-xScxAg4", "x": 0.5}, "method": {"name": "r²SCAN on a special quasirandom cell of 80 atoms, at 0 K and without the entropy of mixing", "program": "The DFT code, and icet 4.0 for the arrangement", "known_error": "We have no test on such alloys, and in our tests on eight alloys of two metals, the mixing energy missed the measured or fitted one by 17 meV per atom on average, and by 48 in Cu–Au."}, "notes": ["Neither end member was found to have moments, and the cell was calculated without spin.", "The distances are means over each shared site's 12 nearest atoms.", "The formation energy is relative to hcp Lu (ferromagnetic in r²SCAN, unlike the real metal; the moments lower that metal by about 25 meV per Lu atom), hcp Sc (ferromagnetic in r²SCAN, unlike the real metal; the moments lower that metal by about 40 meV per Sc atom) and fcc Ag."], "values": {"mixing_energy_meV_per_atom": 1.2, "interaction_parameter_eV_per_shared_site": 0.023, "formation_energy_eV_per_atom": -0.193, "density_g_per_cm3": 9.89, "volume_Å3_per_atom": 18.18, "volume_above_vegards_law_percent": 0.0, "mean_nearest_neighbour_distances_Å": {"Lu–Ag": 2.97, "Sc–Ag": 2.94}}, "structure": {"cell": {"a": 6.656, "c": 4.104}, "sites": [[{"Lu": 0.5, "Sc": 0.5}, "2a", 0, 0, 0], ["Ag", "8h", 0.1978, 0.4012, 0]], "relaxed_in": "r²SCAN", "starting_structure": "one between the relaxed LuAg4 and ScAg4, both begun in the structure of LuAg4, which is a measured one from the Crystallography Open Database"}, "ground_state": {"method": "r²SCAN", "program": "dft", "energy_above_hull_meV_per_atom": 1}, "notes_on_the_results": {"notes": ["The mixing energy takes the end members on the cell's own k-points, and would be 1.2 meV per atom with them on their usual meshes. In our tests on small cells of metals, the k-points left errors of up to 4 meV per atom in the mixing energy.", "The structure is the supercell's average, in LuAg4's symmetry, and the atoms lie up to 0.05 Å from its sites. A learned potential took the relaxation's first steps, and DFT finished it."]}, "run_times": {"this_property": ["r²SCAN single point, 7 runs: from 8 s (5 atoms, 96 k-points, spin-polarised) to 20 s (10 atoms, 180 k-points, spin-polarised, light settings) on 4 vCPUs (AMD EPYC), summing to 87 s.", "r²SCAN single point, 2 runs (10 atoms, 180 k-points, spin-polarised, light settings): 10 to 16 s each on 16 vCPUs (AMD EPYC).", "r²SCAN relaxation (5 atoms, 384 k-points, 6 steps): 17 s on 4 vCPUs (AMD EPYC).", "r²SCAN single point with band energies (5 atoms, 500 k-points, bands at 366 k-points): 26 s on 4 vCPUs (AMD EPYC).", "The learned potential PET-MAD, first guess at the structure, which DFT may not use (5 atoms): 10 s on 4 vCPUs (Intel Xeon).", "r²SCAN single point, 7 runs: from 7 s (5 atoms, 360 k-points, light settings) to 21 s (10 atoms, 180 k-points, spin-polarised, light settings) on 4 vCPUs (Intel Xeon), summing to 86 s.", "r²SCAN single point, 5 runs: from 7 s (10 atoms, 180 k-points, spin-polarised, light settings) to 9.7 min (80 atoms, 80 k-points) on 16 vCPUs, summing to 11 min.", "r²SCAN relaxation (5 atoms, 384 k-points, 5 steps): 16 s on 4 vCPUs (Intel Xeon).", "r²SCAN relaxation (80 atoms, 36 k-points, 4 steps): 5.2 min on 16 vCPUs (Intel Xeon).", "r²SCAN single point with band energies (5 atoms, 500 k-points, bands at 366 k-points): 24 s on 4 vCPUs (Intel Xeon).", "The learned potential PET-MAD, relaxations of the shaken end members, with the choice of their supercell (80 atoms): 22 s on 4 vCPUs (Intel Xeon).", "icet and the learned potential PET-MAD, search for a special quasirandom structure, and its relaxation to start DFT from (80 atoms): 21 s on 4 vCPUs (Intel Xeon).", "Together these used 4.7 vCPU-hours.", "Its runs, timed or not, include those on its pure end members."]}}